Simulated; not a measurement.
{"material": "amorphous SiO₂/largely crystalline HfO₂ with an oxide layer of 75% Ti and 25% Ga", "family": "dipole layers between amorphous silica and largely crystalline hafnia", "design": {"dopant": "Ga", "codopant": "Ti", "share": 75}, "added_cations_1e14_per_cm2": {"Ga": 1.81, "Ti": 5.44}, "method": "Learned potentials made this structure. NEP89 quenched the two films, and PET-MAD relaxed them, and then, with every mass set to 25 u, melted the middle of the stack at 5000 K, held it at 3200 K for 4.5 ps, cooled it to 1400 K in 9 ps and then to 100 K, and relaxed it. r²SCAN at 500 eV (PAW, Γ point, dipole correction) then relaxed it for up to 12 steps, towards 0.12 eV/Å. Atoms tagged 0 stayed where the potentials put them, and those tagged 2 moved as one body. The undoped stacks' and crystalline oxides' values were calculated beforehand in the DFT code, with the same PAW files. A threshold shift is the vacuum step of a blank, which is the same stack with a layer of HfO₂, less this stack's.", "check_against_measurements": "This method missed its check: for six elements, differences between mean shifts were 0.32 V off, where 0.25 was allowed and predicting no change gives 0.44. That supports a large change's direction, and not its size. The other quantities are unchecked. No measured shift was compared for Ga. Measured with Ti alone, in other stacks: about +0.25 V for 1 nm of its oxide (Maeng et al., Applied Physics Letters 96, 082905, 2010).", "limits": "There is no silicon channel, gate metal or fixed charge, and the layer was put at the interface by hand. The potentials have no explicit long-range electrostatics. PET-MAD's energies favour large dipoles more than r²SCAN's do, so it probably exaggerates differences between layers. The slab's free faces can set its gap. The melt's height is fixed by an assumed volume for each oxide, which the added thickness mostly repeats.", "note": "This is one small glass. Its step scatters from glass to glass by 0.6 to 1.2 V, depending on the layer, so only the mean of many is a prediction. A state's shares are as the DFT code divides it among the atoms, and another division would give other shares.", "zero_of_the_shifts": "The blank only adds HfO₂ to HfO₂, which should shift nothing, yet its vacuum step lies 0.26 ± 0.05 V from that of the stack with no layer, for an unknown cause. So the zero of these shifts is unsure by about that much, and those from the blank were mostly more negative than the measured ones.", "threshold_shift_of_all_cells_V": {"mean": 0.003, "standard_error": 0.065, "cells": 126, "mean_from_the_stack_with_no_layer": 0.259}, "r2SCAN": {"vacuum_step_hafnia_less_silica_eV": -1.394, "slab_gap_eV": 2.819, "highest_filled_state_shares": {"O": 0.95, "Si": 0.0, "Hf": 0.05, "Ti": 0.0, "Ga": 0.0}, "lowest_empty_state_shares": {"O": 0.19, "Si": 0.0, "Hf": 0.02, "Ti": 0.78, "Ga": 0.0}, "threshold_shift_V": -0.992, "largest_force_left_eV_per_angstrom": 0.104, "dopants": {"Ga": {"effective_coordination_number": 3.93, "oxygen_bond_angstrom": 1.81, "share_of_its_oxygens_on_Si": 0.5, "share_of_its_oxygens_on_Hf": 0.38}, "Ti": {"effective_coordination_number": 4.29, "oxygen_bond_angstrom": 1.866, "share_of_its_oxygens_on_Si": 0.38, "share_of_its_oxygens_on_Hf": 0.43}}, "Si_O_Si_bridges": 41, "oxygens_on_one_Si": 14, "O_O_bonds": 0}, "structure_from_the_learned_potentials": {"cell_angstrom": [10.5, 10.5, 29.0], "elements": "O Si Si Si O O O Si O O O Si Si O Si O Si Si Si O Si O O Si O O O Si Si O O O O O Si O O Si O O Si O O O O Si O O Si O O O O Si O Si O O O Si Si O O Si O O O O O O O O Hf O O Hf O O O O Hf O O Hf Hf O Hf O O O Hf O Hf O O O O O Hf O Hf O O O Hf O O Hf O O Hf Hf O O Hf O O O O Hf Hf O O O O Hf O Hf O O Hf O O O Hf O O O Hf O Hf O O Hf Ti O O O O Ti O Ti O O O Ti Ga Ti O O Ti O O O Ga O O", "tags": "11100011111001000110111001011001110001011000001100101011000001110010000121212211121221122211111221212111221211112122221122111122221211222222112111111111111111111111111", "positions_angstrom": [[4.477, 2.615, 12.133], [4.009, 4.041, 11.519], [6.303, 7.44, 9.263], [1.159, 3.825, 6.054], [6.919, 7.622, 6.07], [6.469, 1.469, 6.291], [10.188, 4.37, 10.058], [9.244, 3.675, 11.174], [1.827, 6.936, 13.015], [8.463, 10.164, 10.922], [5.132, 0.464, 13.372], [8.874, 3.632, 6.38], [10.361, 4.846, 8.555], [4.43, 8.406, 12.889], [3.841, 4.795, 5.858], [1.033, 4.197, 7.641], [7.846, 0.888, 6.969], [7.884, 1.0, 10.199], [3.779, 9.251, 10.106], [4.77, 3.497, 5.459], [6.751, 5.63, 11.715], [0.451, 0.316, 10.84], [7.42, 3.374, 17.946], [8.081, 8.376, 6.954], [1.217, 0.791, 8.291], [7.855, 4.419, 11.569], [1.856, 8.238, 7.472], [0.418, 5.225, 17.901], [1.017, 10.111, 9.501], [8.982, 2.022, 6.673], [10.392, 9.069, 8.923], [5.234, 5.056, 11.705], [5.054, 8.236, 10.008], [4.417, 5.88, 14.42], [2.26, 1.358, 7.188], [3.602, 4.779, 7.457], [3.718, 9.927, 8.681], [9.829, 10.141, 11.813], [2.317, 4.683, 5.266], [8.868, 2.254, 10.476], [5.792, 1.795, 12.538], [7.567, 8.204, 8.513], [1.594, 2.268, 6.039], [10.159, 4.002, 5.428], [4.715, 6.122, 5.536], [6.066, 3.047, 6.342], [2.597, 4.426, 12.202], [6.596, 1.397, 11.195], [0.318, 7.854, 7.947], [0.245, 6.421, 8.721], [10.233, 8.603, 12.213], [8.157, 9.908, 6.412], [6.34, 2.412, 13.974], [4.162, 3.597, 8.399], [9.643, 0.545, 13.141], [3.973, 9.918, 12.774], [7.372, 3.883, 5.818], [3.384, 2.216, 8.0], [7.768, 0.681, 8.554], [3.17, 9.232, 7.305], [5.41, 7.195, 6.546], [3.852, 3.904, 9.921], [6.98, 6.52, 10.381], [0.428, 7.719, 13.371], [5.585, 6.609, 8.061], [2.811, 0.039, 6.412], [2.141, 9.021, 10.175], [9.612, 7.793, 6.826], [8.996, 4.578, 7.702], [4.389, 8.449, 6.614], [5.712, 3.369, 7.914], [3.473, 2.644, 15.27], [4.273, 10.44, 23.306], [3.876, 0.008, 15.77], [5.746, 10.441, 21.921], [2.343, 0.212, 18.969], [2.981, 8.697, 23.678], [8.266, 6.939, 21.726], [8.025, 7.364, 15.344], [4.046, 10.368, 11.23], [7.613, 8.719, 16.747], [8.269, 3.44, 21.728], [0.238, 10.474, 18.667], [4.274, 3.44, 23.308], [6.858, 5.193, 22.212], [3.966, 7.578, 18.149], [2.882, 3.444, 19.364], [5.741, 6.941, 21.919], [0.174, 1.69, 23.729], [0.174, 8.692, 23.731], [7.241, 3.182, 15.81], [2.029, 9.447, 17.249], [8.559, 3.427, 19.659], [7.52, 10.38, 18.125], [4.795, 2.865, 18.886], [3.02, 10.441, 21.72], [5.421, 8.689, 23.734], [1.961, 8.68, 19.887], [9.525, 3.44, 23.309], [5.82, 4.697, 16.362], [1.607, 5.195, 22.207], [4.172, 5.244, 19.252], [1.549, 4.029, 17.71], [0.54, 8.704, 14.683], [1.611, 1.692, 22.205], [0.49, 6.944, 21.916], [6.843, 6.726, 18.036], [6.861, 1.69, 22.214], [2.547, 1.826, 17.684], [1.982, 1.799, 20.122], [5.868, 1.196, 18.51], [8.137, 7.138, 19.601], [5.745, 3.441, 21.922], [1.829, 5.08, 20.139], [1.61, 8.693, 22.204], [0.494, 10.442, 21.915], [0.172, 5.192, 23.731], [5.419, 5.192, 23.734], [9.766, 4.972, 19.048], [5.942, 4.952, 18.351], [9.523, 6.941, 23.308], [8.272, 10.434, 21.728], [7.18, 5.153, 20.061], [9.626, 1.857, 19.783], [8.644, 10.03, 15.671], [8.829, 0.029, 19.721], [3.018, 3.443, 21.724], [9.528, 10.438, 23.308], [8.232, 5.193, 23.682], [8.234, 1.693, 23.683], [0.395, 8.512, 18.412], [2.978, 5.197, 23.678], [4.375, 10.319, 18.465], [1.259, 6.627, 18.23], [6.859, 8.691, 22.212], [3.014, 6.95, 21.722], [0.493, 3.443, 21.916], [2.982, 1.694, 23.677], [4.27, 6.943, 23.307], [5.422, 1.69, 23.734], [2.864, 6.757, 19.617], [9.687, 8.576, 20.031], [8.232, 8.69, 23.684], [6.241, 6.255, 14.953], [1.072, 4.714, 13.203], [7.081, 8.66, 20.122], [1.281, 3.933, 14.758], [1.015, 1.013, 15.549], [7.826, 4.802, 14.853], [9.681, 0.764, 14.951], [10.237, 3.693, 12.469], [1.893, 2.648, 16.144], [5.955, 1.615, 16.488], [10.191, 5.405, 16.508], [9.119, 7.847, 17.764], [1.996, 9.728, 15.25], [9.188, 5.978, 15.176], [4.74, 1.395, 15.132], [8.979, 2.281, 15.547], [3.044, 8.152, 15.425], [4.106, 8.8, 16.922], [6.869, 6.461, 13.067], [2.569, 10.188, 13.525], [7.08, 1.623, 20.075], [3.449, 7.216, 13.832], [10.166, 6.275, 13.655], [5.708, 8.297, 16.085]]}, "structure_after_r2SCAN": {"cell_angstrom": [10.5, 10.5, 29.0], "elements": "O Si Si Si O O O Si O O O Si Si O Si O Si Si Si O Si O O Si O O O Si Si O O O O O Si O O Si O O Si O O O O Si O O Si O O O O Si O Si O O O Si Si O O Si O O O O O O O O Hf O O Hf O O O O Hf O O Hf Hf O Hf O O O Hf O Hf O O O O O Hf O Hf O O O Hf O O Hf O O Hf Hf O O Hf O O O O Hf Hf O O O O Hf O Hf O O Hf O O O Hf O O O Hf O Hf O O Hf Ti O O O O Ti O Ti O O O Ti Ga Ti O O Ti O O O Ga O O", "tags": "11100011111001000110111001011001110001011000001100101011000001110010000121212211121221122211111221212111221211112122221122111122221211222222112111111111111111111111111", "positions_angstrom": [[4.603, 2.572, 12.117], [4.11, 3.992, 11.517], [6.321, 7.42, 9.26], [1.159, 3.825, 6.054], [6.919, 7.622, 6.07], [6.469, 1.469, 6.291], [10.236, 4.346, 10.052], [9.316, 3.616, 11.158], [2.001, 6.884, 12.944], [8.549, 10.104, 10.906], [5.254, 0.396, 13.32], [8.874, 3.632, 6.38], [10.361, 4.846, 8.555], [4.596, 8.332, 12.842], [3.841, 4.795, 5.858], [1.033, 4.197, 7.641], [7.846, 0.888, 6.969], [7.965, 0.945, 10.184], [3.787, 9.207, 10.085], [4.77, 3.497, 5.459], [6.839, 5.585, 11.685], [0.53, 0.276, 10.85], [7.64, 3.197, 17.866], [8.081, 8.376, 6.954], [1.217, 0.791, 8.291], [7.919, 4.359, 11.519], [1.856, 8.238, 7.472], [0.638, 5.086, 17.818], [1.046, 10.089, 9.485], [8.982, 2.022, 6.673], [10.392, 9.069, 8.923], [5.315, 5.03, 11.694], [5.063, 8.201, 9.993], [4.596, 5.788, 14.415], [2.26, 1.358, 7.188], [3.602, 4.779, 7.457], [3.718, 9.927, 8.681], [9.916, 10.06, 11.798], [2.317, 4.683, 5.266], [8.955, 2.191, 10.47], [5.906, 1.733, 12.505], [7.567, 8.204, 8.513], [1.594, 2.268, 6.039], [10.159, 4.002, 5.428], [4.715, 6.122, 5.536], [6.066, 3.047, 6.342], [2.708, 4.361, 12.213], [6.67, 1.322, 11.153], [0.318, 7.854, 7.947], [0.245, 6.421, 8.721], [10.345, 8.521, 12.189], [8.157, 9.908, 6.412], [6.515, 2.316, 13.921], [4.162, 3.597, 8.399], [9.745, 0.446, 13.135], [4.105, 9.833, 12.742], [7.372, 3.883, 5.818], [3.384, 2.216, 8.0], [7.768, 0.681, 8.554], [3.17, 9.232, 7.305], [5.41, 7.195, 6.546], [3.896, 3.885, 9.928], [7.022, 6.498, 10.361], [0.594, 7.63, 13.314], [5.585, 6.609, 8.061], [2.811, 0.039, 6.412], [2.156, 8.964, 10.147], [9.612, 7.793, 6.826], [8.996, 4.578, 7.702], [4.389, 8.449, 6.614], [5.712, 3.369, 7.914], [3.658, 2.543, 15.25], [4.55, 10.255, 23.23], [4.074, -0.126, 15.722], [6.022, 10.256, 21.846], [2.594, 0.034, 18.939], [3.257, 8.513, 23.603], [8.542, 6.754, 21.651], [8.232, 7.252, 15.284], [4.078, 10.315, 11.211], [7.822, 8.568, 16.705], [8.545, 3.255, 21.652], [0.486, 10.3, 18.623], [4.55, 3.256, 23.233], [7.134, 5.008, 22.137], [4.208, 7.446, 18.104], [3.124, 3.275, 19.281], [6.017, 6.757, 21.843], [0.451, 1.505, 23.654], [0.45, 8.507, 23.656], [7.447, 3.051, 15.731], [2.269, 9.297, 17.204], [8.791, 3.25, 19.578], [7.756, 10.226, 18.077], [5.041, 2.698, 18.817], [3.296, 10.257, 21.645], [5.698, 8.504, 23.659], [2.205, 8.51, 19.828], [9.802, 3.255, 23.234], [6.024, 4.538, 16.303], [1.883, 5.01, 22.132], [4.395, 5.075, 19.14], [1.748, 3.876, 17.633], [0.717, 8.584, 14.65], [1.887, 1.508, 22.13], [0.766, 6.759, 21.841], [7.088, 6.546, 17.945], [7.137, 1.506, 22.139], [2.755, 1.678, 17.636], [2.248, 1.629, 20.06], [6.12, 1.042, 18.434], [8.387, 6.952, 19.521], [6.022, 3.257, 21.846], [2.078, 4.902, 20.062], [1.886, 8.508, 22.129], [0.771, 10.257, 21.84], [0.448, 5.007, 23.656], [5.695, 5.007, 23.659], [9.987, 4.817, 18.959], [6.177, 4.774, 18.282], [9.8, 6.756, 23.233], [8.548, 10.25, 21.653], [7.424, 4.974, 19.985], [9.875, 1.701, 19.692], [8.852, 9.909, 15.656], [9.087, -0.133, 19.649], [3.294, 3.258, 21.649], [9.805, 10.254, 23.232], [8.508, 5.008, 23.607], [8.511, 1.508, 23.608], [0.631, 8.344, 18.348], [3.254, 5.012, 23.602], [4.615, 10.187, 18.391], [1.502, 6.463, 18.168], [7.135, 8.506, 22.136], [3.29, 6.766, 21.647], [0.769, 3.258, 21.841], [3.258, 1.509, 23.602], [4.547, 6.758, 23.231], [5.698, 1.506, 23.659], [3.107, 6.587, 19.549], [9.935, 8.388, 19.962], [8.508, 8.506, 23.609], [6.428, 6.141, 14.933], [1.172, 4.588, 13.187], [7.325, 8.463, 20.04], [1.402, 3.766, 14.714], [1.2, 0.862, 15.535], [8.026, 4.68, 14.79], [9.868, 0.653, 14.938], [10.309, 3.601, 12.45], [2.067, 2.502, 16.118], [6.181, 1.456, 16.414], [10.423, 5.317, 16.428], [9.344, 7.718, 17.695], [2.169, 9.597, 15.229], [9.376, 5.859, 15.121], [4.91, 1.283, 15.109], [9.208, 2.187, 15.533], [3.236, 8.019, 15.367], [4.307, 8.648, 16.854], [7.011, 6.39, 13.044], [2.713, 10.083, 13.515], [7.338, 1.465, 20.007], [3.633, 7.099, 13.76], [10.344, 6.177, 13.6], [5.911, 8.154, 16.021]]}, "run_times": ["melt and quench of 2 cells with the learned potential PET-MAD, 64 runs (167 atoms): 2,525 to 5,817 s each on 4 vCPUs (AMD EPYC, Intel Xeon).", "r²SCAN relaxation, 128 runs (167 atoms): 104 to 1,191 s each on 16 vCPUs (AMD EPYC, Intel Xeon).", "HSE06 single point, 4 runs (167 atoms): 773 to 1,158 s each on 16 vCPUs (Intel Xeon)."]}